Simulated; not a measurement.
{"formula": "SnIrO4", "space_group": "Cmmm", "property": "magnetic ordering temperature, exchange couplings and magnons", "method": {"name": "r²SCAN linear response, with a classical Monte Carlo", "program": "The DFT code and UppASD 6.0.2"}, "notes": ["These values belong to the calculated collinear order, which may well not be the real one, and another order would have others.", "The spins are turned slightly, with all the electrons free to relax, and the energy is mapped on E = −Σ J e·e over pairs of unit vectors, so a positive J favours parallel spins.", "The Curie–Weiss temperature is much rougher than an ordering temperature, and can have the wrong sign where couplings compete.", "A coupling's neighbours are the number of such pairs that an atom of its first site has, on average.", "An element's sites are numbered as they come in the structure.", "The values leave out spin–orbit coupling.", "The remaining notes are on the crystal's structure and ground state.", "Without a U, r²SCAN can turn an insulating oxide or halide with moments into a metal.", "The magnetic orders were compared without spin–orbit coupling, which is strong on Ir, and can change which is lowest.", "r²SCAN can give a metal moments that are too large, or that the real one lacks, and can choose the wrong order."], "caution": "Some of these results are doubtful; see the notes after them.", "structure": {"cell": {"a": 6.562, "b": 6.565, "c": 3.196}, "sites": [["Sn", "2a", 0, 0, 0], ["Ir", "2c", 0.5, 0, 0.5], ["O", "4h", 0.1966, 0, 0.5], ["O", "4i", 0, 0.3161, 0]], "relaxed_in": "r²SCAN", "starting_structure": "a calculated one from the Open Quantum Materials Database"}, "values": {"neel_temperature_K": 85, "mean_field_temperature_K": 254, "curie_weiss_temperature_K": 195, "model_keeps_the_order": true, "magnon_bandwidth_meV": 338, "fastest_magnon_speed_km_per_s": 18, "mean_spins_with_what_they_induce_μB": {"Ir": 0.92}, "chief_couplings": [{"pair": "Ir–Ir", "distance_Å": 3.2, "neighbours": 2, "spins": "parallel", "J_meV": 35.6}, {"pair": "Ir–Ir", "distance_Å": 4.64, "neighbours": 4, "spins": "half opposed", "J_meV": -0.8}, {"pair": "Ir–Ir", "distance_Å": 5.64, "neighbours": 4, "spins": "parallel", "J_meV": 0.41}, {"pair": "Ir–Ir", "distance_Å": 5.64, "neighbours": 4, "spins": "opposed", "J_meV": 0.09}, {"pair": "Ir–Ir", "distance_Å": 6.39, "neighbours": 2, "spins": "parallel", "J_meV": -6.7}, {"pair": "Ir–Ir", "distance_Å": 6.56, "neighbours": 2, "spins": "opposed", "J_meV": -1.1}, {"pair": "Ir–Ir", "distance_Å": 6.56, "neighbours": 2, "spins": "opposed", "J_meV": 0.0}, {"pair": "Ir–Ir", "distance_Å": 7.3, "neighbours": 4, "spins": "opposed", "J_meV": -0.49}, {"pair": "Ir–Ir", "distance_Å": 7.3, "neighbours": 4, "spins": "opposed", "J_meV": -0.12}]}, "ground_state": {"method": "r²SCAN", "program": "dft", "energy_above_hull_meV_per_atom": 94, "magnetic_order": "antiferromagnetic"}, "notes_on_the_results": {"notes": ["An oxide or a halide without a gap is often a false metal, whose couplings can be far from the real crystal's.", "In this calculation it is a metal. The moment on O2 (0.12 μB) counts as induced, and not as a spin. Induced moments are by Hirshfeld's partitioning.", "All of one atom's couplings add up to: Ir +63.7 meV. In such a sum each counts as positive where it favours this order. The model fades them out between 12 and 24 Å, and each sum is of the faded ones, though the chief couplings are given whole. Pairs that the crystal's symmetry relates have different couplings in this order, which no Heisenberg model on a rigid lattice would give. The couplings are therefore averaged, and then add up to: Ir +65.7 meV. In the model, parallel spins lie 7.6 meV per spin above this order, with the structure held.", "This order isn't quite stable in the model, but cooling it in UppASD finds nothing that is lower by a thousandth of its energy. That is for the averaged couplings. With those that were calculated, a small turn lowers this order's energy. But the DFT code, with all the couplings that its k-mesh gives and none faded out, warned that the order is unstable. So it is doubtful that the order holds, though the model keeps it.", "Moments this small change their size as they turn, which the model leaves out, so the temperatures may be wrong by a factor of two or more.", "The magnons are from linear spin-wave theory without anisotropy. The long waves' speed in the slowest direction couldn't be settled. The higher magnons would be broadened by the electrons' spin flips. The model holds these small moments at a fixed size, so its magnons may be far off.", "The response is on a k-mesh of 648 points, with a smearing of 0.1 eV.", "A metal's distant couplings converge slowly. In our test on 142 metals of up to 16 atoms, by the force theorem, a k-mesh 1.5 times as fine, with the couplings faded out by 36 Å, changed the mean-field temperature by a median 1%. It changed those stiffnesses and magnon speeds that we would give as values by a median 3%, and one in ten by over 14%, and it reversed the order's stability against small turns in 9 of the metals.", "The remaining notes are on the crystal's structure and ground state.", "The gap with spin–orbit coupling isn't given, since it didn't pass our checks.", "The crystal's relaxation began in space group P2/m with 6 atoms in the primitive cell, and ended within 0.03 Å of the higher symmetry of space group Cmmm."]}, "run_times": {"this_property": ["r²SCAN single point (12 atoms, 96 k-points, spin-polarised, light settings): 15 s on 4 vCPUs (Intel Xeon).", "r²SCAN single point with exchange couplings (12 atoms, 648 k-points, spin-polarised): 6.7 min on 8 vCPUs (Intel Xeon).", "UppASD, classical Heisenberg Monte Carlo temperature scan with the model's ground state and spin waves (2 spins and 830 couplings per cell, supercells of some thousands of spins): 5.5 min on 2 vCPUs (AMD EPYC).", "Together these used 65 vCPU-minutes."]}}